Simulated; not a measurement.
{"formula": "Ba3FeNb2O9", "space_group": "C2/m", "property": "electronic permittivity and Born charges", "method": {"name": "HSE06 perturbation theory, with the ions held, on the structure from r²SCAN+U (U = 2.5 eV on Fe), in its magnetic order and averaged over that order's domains", "program": "dft", "known_error": "In our tests of HSE06 on 15 magnetic insulators, beside four in which it gave no value or didn't finish, the electronic permittivity was typically 6% from the measured one, and no crystal's mean error was much over 10%, except in two compounds of Eu, whose values were 20 and 51% too high."}, "notes": ["The indices and the reflectance, at normal incidence, hold well below the gap and above the vibrations, and the polarisability is by Clausius and Mossotti's relation. A single permittivity is a mean over directions, and the single index and the reflectance follow from the mean electronic permittivity. The principal indices are listed lowest first, and the birefringence is their spread.", "Tensors have x along a and y in the plane of a and b, and a Born tensor is that of the atom at its site's listed position, with a row for each direction of the field. An element's sites are numbered in the structure's order.", "The structure's stability wasn't tested in HSE06.", "The remaining notes are on the crystal's structure and ground state.", "In our tests on oxides, the gap in r²SCAN with a U missed measured ones by 0.5 eV on average, and was about as often too wide as too narrow.", "r²SCAN+U can choose the wrong magnetic order, or give one to a crystal that really has none.", "With a U, an order of the d orbitals can distort a crystal far more than it really does."], "caution": "Some of these results are doubtful; see the notes after them.", "structure": {"cell": {"a": 10.094, "b": 5.762, "c": 7.151, "beta": 90.28}, "sites": [["Ba", "2a", 0, 0, 0], ["Ba", "4i", 0.3346, 0, 0.6649], ["Fe", "2c", 0, 0, 0.5], ["Nb", "4i", 0.3333, 0, 0.176], ["O", "2b", 0, 0.5, 0], ["O", "4e", 0.25, 0.25, 0], ["O", "4i", 0.1746, 0, 0.3222], ["O", "8j", 0.0858, 0.2569, 0.6774]], "relaxed_in": "r²SCAN+U (U = 2.5 eV on Fe)", "starting_structure": "a calculated one, made by putting other elements into a structure from the Materials Project or the Crystallography Open Database and relaxing it with the learned potential PET-OMat"}, "values": {"electronic_permittivity": 4.68, "refractive_index": 2.16, "principal_refractive_indices": [2.139, 2.173, 2.176], "birefringence": 0.037, "reflectance_below_the_gap": 0.135, "electronic_polarisability_Å3_per_formula_unit": 27.3, "electronic_permittivity_tensor": [[4.71, 0, -0.05], [0, 4.72, 0], [-0.05, 0, 4.6]], "born_charges_e": [{"site": "Ba1", "mean": 2.75, "tensor": [[3.0, 0, -0.04], [0, 2.99, 0], [-0.01, 0, 2.25]]}, {"site": "Ba2", "mean": 2.8, "tensor": [[2.68, 0, -0.01], [0, 2.72, 0], [-0.01, 0, 2.99]]}, {"site": "Fe", "mean": 2.76, "tensor": [[2.59, 0, 0.25], [0, 2.88, 0], [0.23, 0, 2.82]]}, {"site": "Nb", "mean": 6.9, "tensor": [[7.05, 0, 0.03], [0, 7.1, 0], [0.04, 0, 6.54]]}, {"site": "O1", "mean": -3.03, "tensor": [[-4.17, 0, 1.66], [0, -1.94, 0], [1.53, 0, -2.98]]}, {"site": "O2", "mean": -3.03, "tensor": [[-2.45, 0.98, -0.82], [1.02, -3.64, 1.51], [-0.81, 1.37, -3.01]]}, {"site": "O3", "mean": -2.6, "tensor": [[-3.42, 0, 0.95], [0, -1.84, 0], [0.92, 0, -2.53]]}, {"site": "O4", "mean": -2.65, "tensor": [[-2.29, -0.69, -0.54], [-0.69, -3.15, -0.87], [-0.5, -0.84, -2.52]]}]}, "ground_state": {"method": "r²SCAN+U", "program": "dft", "energy_above_hull_meV_per_atom": 0, "magnetic_order": "antiferromagnetic"}, "notes_on_the_results": {"notes": ["Those differ slightly, which adds to the error of any difference between the runs, and can by itself fail a check.", "The field's k-mesh was a little too coarse. So HSE06's response is corrected by half of the change that PBEsol+U shows from that mesh to a converged one, since HSE06's electronic permittivity changed by about that share in our tests. Uncorrected, the mean electronic permittivity is 4.65.", "Where the gap without exact exchange is narrow or closed, as it is here, HSE06's electronic permittivity can be far off.", "The remaining notes are on the crystal's structure and ground state.", "The crystal's structure is within 0.1 Å of space group P-3m1.", "The crystal's relaxation began in space group P-3m1 with 15 atoms in the primitive cell, and didn't keep that symmetry.", "The lowest calculated mixture of competing phases rests on the fitted energy of Fe, with which that metal's compounds are usually off by 0.1 eV for each of its atoms, and seldom by over 0.3. Alloys and other metal-rich compounds of Fe are left out in r²SCAN+U, and one of them might lower the mixture."]}, "run_times": {"this_property": ["HSE06 single point (30 atoms, 12 k-points, spin-polarised): 14 min on 16 vCPUs (AMD EPYC).", "HSE06 DFPT permittivity and Born charges with their ground state (30 atoms, 12 k-points, spin-polarised): 26 min on 32 vCPUs (AMD EPYC).", "PBEsol+U single point, 3 runs (30 atoms, spin-polarised): from 13 s (24 k-points) to 24 s (90 k-points) on 16 vCPUs (AMD EPYC), summing to 51 s.", "PBEsol+U search for the lowest filling of the orbitals (30 atoms, 8 k-points, spin-polarised, light settings): 70 s on 4 vCPUs (AMD EPYC).", "PBEsol+U single point with band energies, 3 runs (30 atoms, 90 k-points, spin-polarised): from 23 s (bands at 15 k-points) to 60 s (bands at 107 k-points) on 16 vCPUs (AMD EPYC), summing to 2.0 min.", "PBEsol+U DFPT permittivity and Born charges with their ground state (30 atoms, 12 k-points, spin-polarised): 2.8 min on 16 vCPUs (AMD EPYC).", "PBEsol+U DFPT permittivity and Born charges with their ground state (30 atoms, 36 k-points, further k-points of its own for the field's response, spin-polarised): 6.7 min on 16 vCPUs (AMD EPYC).", "Together these used 21 vCPU-hours."]}}